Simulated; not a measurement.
{"formula": "Sn2(SO4)3", "space_group": "R-3", "property": "electric field gradients and quadrupole couplings", "method": {"name": "r²SCAN", "program": "dft", "known_error": "In our tests on 74 crystals, 83 quadrupole couplings of various elements lay typically 10% from the measured ones, and within 25% four times in five, though small ones can be far off."}, "notes": ["The gradients are for atoms at rest. Vzz is the tensor's principal value of largest size. A coupling is the size of eQVzz/h, for the isotope's tabulated quadrupole moment Q (Stone, IAEA, INDC(NDS)-0833, 2021). A site's number counts its element's sites in the structure's order.", "Spin–orbit coupling is left out, which can move the gradients at and beside Sn. In our tests it moved some heavy elements' by next to nothing, and Bi's in Bi₂Se₃ by over half.", "The remaining notes are on the crystal's structure and ground state.", "The gap in r²SCAN is typically 20 to 30% too narrow, by our tests."], "caution": "Some of these results are doubtful; see the notes after them.", "structure": {"cell": {"a": 8.391, "c": 25.194}, "sites": [["Sn", "6c", 0, 0, 0.1318], ["Sn", "6c", 0, 0, 0.3382], ["S", "18f", 0.0088, 0.3158, 0.2582], ["O", "18f", 0.0267, 0.2656, 0.2049], ["O", "18f", 0.072, 0.8417, 0.0713], ["O", "18f", 0.0838, 0.8529, 0.7065], ["O", "18f", 0.0906, 0.8637, 0.3855]], "relaxed_in": "r²SCAN", "starting_structure": "a calculated one from the Alexandria database"}, "values": {"sites": {"Sn1": {"Vzz_1e21_V_per_m2": -12.4, "asymmetry": 0.0}, "Sn2": {"Vzz_1e21_V_per_m2": -0.37, "asymmetry": 0.0}, "S": {"Vzz_1e21_V_per_m2": -4.1, "asymmetry": 0.82, "isotope": "33S", "quadrupole_coupling_size_MHz": 6.89, "highest_NQR_line_MHz": 3.8}, "O1": {"Vzz_1e21_V_per_m2": 12.8, "asymmetry": 0.08, "Vzz_axis": "towards a neighbouring S", "isotope": "17O", "quadrupole_coupling_size_MHz": 7.94, "highest_NQR_line_MHz": 2.38}, "O2": {"Vzz_1e21_V_per_m2": 13.4, "asymmetry": 0.29, "Vzz_axis": "at right angles to c (towards a neighbouring S)", "isotope": "17O", "quadrupole_coupling_size_MHz": 8.32, "highest_NQR_line_MHz": 2.46}, "O3": {"Vzz_1e21_V_per_m2": 15.8, "asymmetry": 0.36, "Vzz_axis": "towards a neighbouring S", "isotope": "17O", "quadrupole_coupling_size_MHz": 9.78, "highest_NQR_line_MHz": 2.86}, "O4": {"Vzz_1e21_V_per_m2": 16.0, "asymmetry": 0.26, "Vzz_axis": "towards a neighbouring S", "isotope": "17O", "quadrupole_coupling_size_MHz": 9.9, "highest_NQR_line_MHz": 2.93}}}, "ground_state": {"method": "r²SCAN", "program": "dft", "energy_above_hull_meV_per_atom": 17, "magnetic_order": "none"}, "notes_on_the_results": {"notes": ["By Löwdin's projections, O2's p orbital along the axis of Vzz holds 1.43 electrons, and the two across it 1.77 each on average; O3's p orbital along the axis of Vzz holds 1.42 electrons, and the two across it 1.81 each on average; O4's p orbital along the axis of Vzz holds 1.42 electrons, and the two across it 1.81 each on average. These counts move charge from anions to cations, so they compare only between sites with like neighbours, and to about 0.03 electron. In our tests such counts followed large changes of a gradient, but not always those of about 10%.", "Where the asymmetry is near 1, Vzz's sign and axis say little.", "The remaining notes are on the crystal's structure and ground state.", "Learned potentials relaxed some other structures of this formula and put them higher, and DFT didn't calculate them, so one may still be lower."]}, "run_times": {"this_property": ["r²SCAN single point with electric field gradients (34 atoms, 98 k-points): 9 s on 16 vCPUs (AMD EPYC).", "r²SCAN single point (34 atoms, 98 k-points): 32 s on 16 vCPUs (AMD EPYC).", "Together these used 11 vCPU-minutes."]}}